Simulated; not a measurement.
{"formula": "C2H14F2Fe2N2O10S2", "space_group": "P-1", "property": "magnetic ordering temperature, exchange couplings and magnons", "method": {"name": "r²SCAN+U+rVV10 (U = 2.5 eV on Fe) fit to collinear orders' energies, with a classical Monte Carlo", "program": "The DFT code and UppASD 6.0.2", "known_error": "On oxides and fluorides with a U it was mostly too low, and came within a quarter of the measured ordering temperature for 7 of 9 in our first test but only 1 of 11 in a second, where it gave 0.1 to 2 times the measured one, and it was far too high for a ferromagnetic iodide."}, "notes": ["The couplings are from the energies of collinear orders, with the relaxed crystal held. 17 runs were made, in cells of up to 68 atoms. The k-meshes have 18 to 36 points.", "The Curie–Weiss temperature is much rougher than an ordering temperature, and can have the wrong sign where couplings compete.", "A coupling's neighbours are the number of such pairs that an atom of its first site has, on average.", "With the same couplings, quantum spins S would have mean-field and Curie–Weiss temperatures (S + 1)/S times as large as these classical ones.", "With a U the couplings and magnons may still be too strong. Classical spins order too low, which can hide that in the temperature.", "An element's sites are numbered as they come in the structure.", "The remaining notes are on the crystal's structure and ground state.", "In our tests on oxides, the gap in r²SCAN with a U missed measured ones by 0.5 eV on average, and was about as often too wide as too narrow.", "r²SCAN+U+rVV10 can choose the wrong magnetic order, or give one to a crystal that really has none."], "caution": "Some of these results are doubtful; see the notes after them.", "values": {"curie_temperature_K": 11, "mean_field_temperature_K": 66, "curie_weiss_temperature_K": -66, "model_keeps_the_order": true, "magnon_bandwidth_meV": 8.7, "mean_spins_with_what_they_induce_μB": {"Fe1": 4.0, "Fe2": 4.0}, "chief_couplings": [{"pair": "Fe1–Fe2", "distance_Å": 3.64, "neighbours": 2, "spins": "opposed", "J_meV": -8.3}, {"pair": "Fe1–Fe2", "distance_Å": 5.19, "neighbours": 2, "spins": "opposed", "J_meV": -0.26}, {"pair": "Fe1–Fe1", "distance_Å": 4.96, "neighbours": 2, "spins": "parallel", "J_meV": -0.03}, {"pair": "Fe1–Fe1", "distance_Å": 7.27, "neighbours": 2, "spins": "parallel", "J_meV": -0.03}, {"pair": "Fe1–Fe1", "distance_Å": 7.46, "neighbours": 2, "spins": "parallel", "J_meV": -0.01}, {"pair": "Fe2–Fe2", "distance_Å": 4.96, "neighbours": 2, "spins": "parallel", "J_meV": 0.1}, {"pair": "Fe2–Fe2", "distance_Å": 7.27, "neighbours": 2, "spins": "parallel", "J_meV": -0.03}]}, "structure": {"cell": {"a": 4.958, "b": 7.272, "c": 9.082, "alpha": 72.37, "beta": 85.72, "gamma": 72.39}, "sites": [["N", "2i", 0.0864, 0.219, 0.5484], ["H", "2i", 0.07, 0.7882, 0.5175], ["H", "2i", 0.1106, 0.1062, 0.652], ["H", "2i", 0.1922, 0.5613, 0.3651], ["H", "2i", 0.1673, 0.4176, 0.6538], ["H", "2i", 0.277, 0.194, 0.4919], ["H", "2i", 0.4602, 0.9494, 0.1695], ["H", "2i", 0.4708, 0.7414, 0.1533], ["Fe", "1a", 0, 0, 0], ["Fe", "1c", 0, 0.5, 0], ["C", "2i", 0.0091, 0.4187, 0.5762], ["O", "2i", 0.2874, 0.9033, 0.8256], ["O", "2i", 0.2483, 0.3133, 0.2056], ["O", "2i", 0.3548, 0.5477, 0.8524], ["O", "2i", 0.343, 0.8613, 0.1746], ["O", "2i", 0.3887, 0.7834, 0.6014], ["S", "2i", 0.4456, 0.7267, 0.77], ["F", "2i", 0.0856, 0.2577, 0.9263]], "relaxed_in": "r²SCAN+U+rVV10 (U = 2.5 eV on Fe)", "starting_structure": "a measured one from the Crystallography Open Database"}, "ground_state": {"method": "r²SCAN+U+rVV10", "program": "dft", "energy_above_hull_meV_per_atom": 52, "magnetic_order": "ferrimagnetic"}, "notes_on_the_results": {"notes": ["They are fitted to E = −Σ J e·e over pairs of unit vectors, so a positive J favours parallel spins. There are 8 couplings, out to 8.7 Å, which take in those of longer bonds. Of the couplings, 1 is too small to tell from none, and taken as none. The fit has no separate term for 2 bonds within that reach. The fit misses the energies by 0.00 meV per spin, where those energies span 17 meV per spin.", "All of one atom's couplings add up to: Fe1 +17.0, Fe2 +17.3 meV. In such a sum each counts as positive where it favours this order. In the model, parallel spins lie 17 meV per spin above this order, with the structure held.", "In the model this order is stable against every small turn, so no spiral, canting or other order lies lower.", "In one direction its order has next to no stiffness, since its layers or chains are hardly coupled or since couplings cancel, and a lone layer or chain of such spins never quite orders. So the Monte Carlo's figure is only an estimate: the temperature at which the order spreads across the finite sample that was simulated, or across one of its layers. Whether and where the real crystal orders would depend on its anisotropy and on quantum fluctuations, which are left out.", "The magnons are from linear spin-wave theory without anisotropy, and long waves travel at 4.7 km/s in the fastest direction. The long waves' speed in the slowest direction couldn't be settled.", "The remaining notes are on the crystal's structure and ground state.", "Its opposed Fe moments are equal, as in an antiferromagnet, and it counts as ferrimagnetic only because no symmetry relates their sites."]}, "run_times": {"this_property": ["r²SCAN+U+rVV10 single point, 17 runs (spin-polarised): from 12 s (34 atoms, 36 k-points) to 46 s (68 atoms, 18 k-points) on 16 vCPUs (AMD EPYC), summing to 8.0 min.", "UppASD, classical Heisenberg Monte Carlo temperature scan with the model's ground state and spin waves (2 spins and 9 couplings per cell, supercells of some thousands of spins): 22 s on 16 vCPUs (AMD EPYC).", "Together these used 2.2 vCPU-hours."]}}